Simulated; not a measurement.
{"material": "amorphous Si₈₉Sc₁₁ oxynitride with 22% N", "family": "silicate, aluminate and oxynitride glasses", "design": {"Al": 0, "Mg": 0, "Sr": 0, "La": 0, "Y": 0, "Sc": 11, "Ta": 0, "Ti": 0, "nitrogen": 22}, "nominal_atomic_percent": {"Si": 32.34, "Sc": 4.0, "O": 49.66, "N": 14.01}, "method": "A learned potential (a NEP fitted to r²SCAN) cooled 16 melts of about 400 atoms from 4178 K at 7 K/ps in LAMMPS. Anions were kept from pairing in the melts, and any percentage of N in the name is of the anions. The densities and neighbours are the potential's, at 300 K, over the 16 that stayed amorphous. The mean coordination counts the anions around a cation, which lie within 2.75 Å of Sc and 2.1 Å of Si, or 0.1 Å more for nitrogen. The neighbours are counted in the same way. The rest are means over small cells, which the potential quenched faster. r²SCAN in the DFT code relaxed the atoms without spin, in a cell whose volume the potential had set, and HSE06 was run on the result. A gap lies between a cell's highest filled and lowest empty levels at Γ, so tail and defect states count. The formation energy is from the elements' crystals and O₂ and N₂ molecules, with no correction. The quench is many orders of magnitude faster than any real melt's, and the glass has no hydrogen or pores, so a deposited film may be denser or lighter. This composition may crystallise, unmix or lose nitrogen when it is really melted.", "check_against_measurements": {"summary": "This method's density was compared with 56 measurements on bulk silicate, aluminate and oxynitride glasses, of which 23 were new after the potential's last refit. It was 4% low on average and 11% low at worst, in the only glass with Ta, and a change between two glasses was off by 3.7% (root mean square). Only one glass had Ti, and every one with nitrogen also had Mg, Sr, Sc, Y or La. The number density is the same quantity over the known mean mass, so it has the same errors. No deposited film was compared, and nor was any gap, formation energy or coordination number.", "properties": {"density": {"bar": "met", "least_change_taken_as_resolved": "8%"}, "number density": {"bar": "met", "least_change_taken_as_resolved": "8%"}}}, "density_g_per_cm3": {"mean": 2.559, "standard_error": 0.011}, "atoms_per_nm3": {"mean": 74.148, "standard_error": 0.332}, "mean_coordination": {"mean": 4.127, "standard_error": 0.006}, "formation_energy_ev_per_atom": {"mean": -2.488, "standard_error": 0.009}, "r2scan_gap_ev": {"mean": 3.387, "standard_error": 0.319}, "hse06_gap_ev": {"mean": 4.574, "standard_error": 0.283}, "each_glass_density_g_per_cm3": [2.617, 2.547, 2.473, 2.582, 2.591, 2.492, 2.486, 2.555, 2.625, 2.583, 2.587, 2.561, 2.611, 2.538, 2.554, 2.547], "neighbours": {"Sc": {"O": {"number": 4.004, "distance_angstrom": 2.159}, "N": {"number": 1.152, "distance_angstrom": 2.234}}, "Si": {"O": {"number": 2.823, "distance_angstrom": 1.635}, "N": {"number": 1.177, "distance_angstrom": 1.731}}}, "small_cells": {"asked": 6, "relaxed": 6, "with_hse06": 6, "whose_relaxation_ended_early": 0, "with_crystalline_order": 0}, "run_times": ["a learned potential's quench at 7 K/ps in LAMMPS, 4 melts to a run, 4 runs (399 to 402 atoms): 3,281 to 4,674 s each on 4 vCPUs (AMD EPYC, Intel Xeon).", "a learned potential's quench of 6 small cells in LAMMPS (80 atoms): 253 s on 4 vCPUs (AMD EPYC).", "r²SCAN relaxation, 6 runs (77 to 82 atoms): 38 to 98 s each on 16 vCPUs (AMD EPYC, Intel Xeon).", "r²SCAN single point, 6 runs (77 to 82 atoms): 6 to 11 s each on 16 vCPUs (AMD EPYC, Intel Xeon).", "HSE06 single point, 6 runs (77 to 82 atoms): 12 to 51 s each on 16 vCPUs (AMD EPYC, Intel Xeon)."]}